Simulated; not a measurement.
{"film": "amorphous Sn–Zn oxide (Sn:Zn = 1:1)", "defect": "a proton", "series": "Protons in whole cells of amorphous oxides, from film to film", "method": "Plane-wave PAW DFT in our DFT code, at the one k-point (¼, ¼, ¼) and at the film's own fixed lattice. r²SCAN found the structures, with the middle of a smooth cutoff at 330 eV in the searches and then at 540 eV. HSE06, DD-PBE0 and HISS are single points at those structures, at 510 eV. DD-PBE0 has 1/ε∞ = 0.263 of exact exchange, by the film's calculated ε∞, and HISS is a double range-separated hybrid. An even number of electrons was relaxed without spin, and then tested for a lower magnetic state in r²SCAN, but not in the hybrids. \"HSE06, relaxed\" has each structure converged again in HSE06. The search alone was at the k-point (½, ½, ½). A site is named by the metals about its O in the perfect film. The proton was relaxed from three starts on every O, and from more on the lower ones, with no anneal of the film. The hydride was relaxed in holes throughout the cell, and again about the lowest. A minimum or a hop wasn't kept if its atoms that move over 0.5 Å are 20 or more, and form a chain across the cell, and so join their own images. A glass can relax for good when it's disturbed. So at low or limiting minima the defect was undone and the film relaxed, and any gain of over 0.05 eV was added back there, and at each minimum that is nearer to that film than to the first. That test can miss a gain, so a low site may still owe some of its depth to one. It can also find a gain that a form hadn't taken, which puts that form too high. At −1, H was also searched throughout the cell as a hydroxyl beside two electrons that metals trap, mostly by drawing two metals together as the O between them made way, or by making room for a lone pair on any Sn, Sb or Ge. That search was at (¼, ¼, ¼), and passed over any form whose undoing left the glass itself lower. Each such form has its own correction for images. It had no hops, so how fast it arises is unknown. Hops between those minima were then tried in rounds, the likeliest to carry the flow first, by nudged elastic bands or from guessed saddles, and each saddle was converged and relaxed down both sides. It gets the lesser of their gains, and lies no lower than either. A converged elastic band also joins its own ends, at its top, and a low one that failed to was run longer, with twice the images. A band can step over a narrow saddle or a gain, or pass through a minimum or a hop that spans the cell, and so may join its ends too low. The search paired only minima whose O lie within 3.5 Å in the perfect film, and tried at most two hops between two O. But the film can shift two O together, so a last stage also allowed pairs whose O lie further apart, and any hop that was guessed to be low. It tried those that were likely to lower the way across, in up to six rounds. The long-range barrier is the top of the lowest way that was found from a site to its own periodic image, over the cell's lowest site, without the zero-point energy. The diffusivity D is that of one defect in equilibrium on the whole periodic network, as the mean of three axes. The search aims at the lowest way in any direction, so D is often that of one channel, which repeats from cell to cell. Rates are from harmonic transition-state theory with quantum modes and no thermal expansion, times Skodje and Truhlar's tunnelling factor for a parabolic barrier. A prefactor is one saddle's rate divided by exp(−barrier/kT), so it includes the zero-point energy, which the barrier leaves out. Every method's rate has r²SCAN's prefactor, in which any other mode within 15 cm⁻¹ of zero counts as 15. The modes are the whole cell's, at the search's settings. A site's share of the time includes its vibrations' free energy, and a rate from the lowest site counts only for that site's share. Only the sites and saddles that matter most were converged at 540 eV, and have their own hybrids and modes. The rest keep the search's energies, moved as those moved on average, though a hybrid can reorder them by a few tenths of an eV. A step's free energy is never taken as lower than that of either end. Where unconverged minima more than halved D in that way, the weightiest were converged too. A missed hop would make D too low, and a missed deeper site too high. A real film also has rarer and deeper sites than one cell, and other defects that trap, so fewer defects should move more slowly there. A formation energy has the Fermi level at the same method's conduction edge, with the atoms at rest, counts O from ½O₂ and H from ½H₂, and has Kumagai and Oba's correction for a charge's images, as the mean over the cell's converged structures at that charge. The level is the Fermi level at which the lowest forms that were found at the two charges tie, wherever they lie in the cell. It's counted from that edge, so one in the gap is negative. D at the edge is for the Fermi level at the conduction edge, if the proton freely becomes the cell's lowest hydride or, where that was searched, its lowest hydroxyl beside two trapped electrons, which are assumed not to move. It counts H's own three modes in each. A hydride can in fact hop, which may raise it by several decades where the (+1/−1) level is in the gap, while a lower form at −1 would lower it. A metal counts as bonded to O and to H within 2.6 and 2.35 Å for Sn and 2.5 and 2.25 Å for Zn. A bond to O is broken or made if it passes that by 0.15 Å on both sides.", "film's_making": "The film is modelled by 6 cubic and periodic cells of 155 atoms, with no surface and no hydrogen of their own. They're fully oxidised (Sn at +4, Zn at +2), so no cation dopes them, and they have no carriers. A learned potential cooled each from a melt, at 30 K/ps from 1,900 to 700 K, at no pressure. Its cations began mixed at random, and cells so small can't show whether they would separate. r²SCAN relaxed the cells to zero pressure, though a cube keeps a shear stress, mostly of 1 to 2 GPa, and aged them: it put a vacancy (neutral, and +2) or a proton at each O, or a hydride beside each metal atom, relaxed, undid that and relaxed again, and kept forms that were over 0.04 eV lower with no O–O or metal–metal bond. A wider search can still find lower ones. A sputtered or ALD film isn't made so, and its structure may differ.", "known_errors": "The following tests are of the same methods in amorphous In–Ga–Zn oxides, and not in this film. In six cells of different compositions, r²SCAN's search went on with more starts at every O and about 70% more hops, but within its limits on which minima it pairs. That moved the barrier by at most 0.04 eV (3%), and D at 300 °C by at most 0.4 of a decade. An anneal by a learned potential, of 32 ps at up to 900 K, then led to a deeper site in two, by 0.12 and 0.18 eV (9 and 15% of the barrier, and about a decade in D), or in all six, by up to 0.5, if changes that span the cell count. In 14 cells the lowest site and the two weightiest saddles were converged again in a cell eight times as large, in r²SCAN at the lower cutoff and with no new search. The heights of 27 saddles moved by 0.12 eV (root mean square; 9% of the mean barrier), and by up to 0.3, while 1 didn't converge. None of those cells was of lowered density. Some of a site's depth in a hybrid may be a gain of the film's that r²SCAN lacks. The remaining tests were of single hops in such films. At the full cutoff and with opposite finite differences, 12 hops' r²SCAN prefactors moved by 0.08 of a decade (root mean square; 20%), but the harmonic approximation itself wasn't tested. At the same structures, 31 r²SCAN barriers differed in VASP by 0.05 eV (root mean square; 6%). Against the RPA at the same structures, 36 barriers of defects with H were on average 12% lower in r²SCAN, and 7 to 8% in HSE06 and DD-PBE0, while HISS's scattered by 12%. For 24 of bare vacancies, the root mean square difference was 5% in HSE06 and DD-PBE0, 10% in r²SCAN and 14% in HISS.", "lab_check": "Nothing that this method gives for defects in this film has been checked against measurements. Against six measured amorphous oxides with Sn or Mg, HSE06's gaps were on average 31% too narrow, and HISS's and DD-PBE0's 12 and 15% off (root mean squares). What follows is of the same method in oxides of In, Ga and Zn alone. For H⁺ in crystalline In₂O₃, HSE06's diffusivity at 450 °C was 6 times the measured one, within our bar of 30 times, but its activation energy was 44% (0.21 eV) too high, which misses our bar of 25%. In amorphous InGaZnO₄, HSE06's diffusivity (a geometric mean of eight cells) was off from four measured ones by a factor of 12 (from the logarithms' root mean square), within the bar of 30, being about 12 times too low at 100 °C and 19 times too high at 400. Its activation energy was 54% (0.44 eV) over the slope through those four, which misses the bar of 25%, and the other methods' were 46 to 68% over. The search was widened after the first comparison, in which HSE06 had a factor of 14 and 61%. The four are from one study, by way of a later paper's figure, of films rich in H whose ratio we took to be 1:1:1, and don't lie on one line: deuterium's slope up to 200 °C is 0.89 eV, and H's from 300 °C is 1.29. In crystalline ZnO, where we set no bar as measured slopes disagree, HSE06's diffusivity at 300 °C was about 85 times two measured ones, which traps may lower. Models of films' anneals and transistors' drift that were built on like calculations have missed their tests against measurements.", "cell": {"name": "cell 4", "atoms": "Sn31 Zn31 O93", "side_Å": 12.42, "film's_density_g/cm³": 6.2, "defects_per_cm³": "5e+20"}, "search": "420 relaxations and 364 tried hops (4 of them in the last stage) gave 358 minima and 295 saddles that were kept. Of those, 4 sites and 17 tops were converged at 540 eV and kept, which in r²SCAN at 300 °C have 99% of the defect's time and 65% of the resistance. The main ones are given.", "lowest_sites": [{"site": "O 95 (Sn2Zn2)", "hydrogen": [{"nearest_O_Å": 1.019, "next_O_Å": 1.5, "between_those_O_Å": 2.51, "nearest_O's_metals": "Sn at 2.03 Å (5 O), Sn at 2.17 Å (6 O)", "Bader_charge_e": 0.65}], "film's_change": {"furthest_move": "Zn by 1.49 Å", "move_over_0.5_Å": "2 Zn and 2 O", "bonds_broken": "4 Zn–O", "bonds_made": "1 Sn–O and 4 Zn–O"}, "over_the_lowest_eV": {"r²SCAN": 0.0, "HSE06": 0.03, "DD-PBE0": 0.04, "HISS": 0.16, "HSE06, relaxed": 0.04}, "share_of_the_defect's_time_in_r²SCAN": {"100 °C": "72%", "400 °C": "48%"}}, {"site": "O 95 (Sn2Zn2)", "hydrogen": [{"nearest_O_Å": 1.023, "next_O_Å": 1.49, "between_those_O_Å": 2.51, "nearest_O's_metals": "Sn at 2.05 Å (5 O), Sn at 2.15 Å (6 O)", "Bader_charge_e": 0.65}], "film's_change": {"furthest_move": "Zn by 1.49 Å", "move_over_0.5_Å": "1 Zn", "bonds_broken": "3 Zn–O", "bonds_made": "1 Sn–O and 3 Zn–O"}, "over_the_lowest_eV": {"r²SCAN": 0.05, "HSE06": 0.1, "DD-PBE0": 0.12, "HISS": 0.28, "HSE06, relaxed": 0.11}, "share_of_the_defect's_time_in_r²SCAN": {"100 °C": "15%", "400 °C": "17%"}}, {"site": "O 95 (Sn2Zn2)", "hydrogen": [{"nearest_O_Å": 1.009, "next_O_Å": 1.52, "between_those_O_Å": 2.52, "nearest_O's_metals": "Sn at 2.04 Å (5 O), Sn at 2.18 Å (6 O)", "Bader_charge_e": 0.65}], "film's_change": {"furthest_move": "Zn by 1.56 Å", "move_over_0.5_Å": "4 Zn and 2 O", "bonds_broken": "6 Zn–O", "bonds_made": "1 Sn–O and 5 Zn–O"}, "over_the_lowest_eV": {"r²SCAN": 0.06, "HSE06": 0.0, "DD-PBE0": 0.0, "HISS": 0.0, "HSE06, relaxed": 0.0}, "share_of_the_defect's_time_in_r²SCAN": {"100 °C": "4%", "400 °C": "8%"}}], "lowest_way_across_in_r²SCAN": {"steps": 17, "sites": "O 101 (SnZn3), O 75 (SnZn3), O 137 (SnZn2), O 149 (SnZn3), O 74 (SnZn3), O 95 (Sn2Zn2), O 116 (SnZn3), O 101 (SnZn3)"}, "limiting_steps": [{"step": "the proton turns on its O", "top": "a saddle", "sites": ["SnZn3"], "H_moves_Å": 1.33, "film's_change": {"furthest_move": "O by 0.97 Å", "move_over_0.5_Å": "1 O and 2 Zn", "bonds_broken": "2 Zn–O", "bonds_made": "3 Zn–O"}, "hydrogen": [{"nearest_O_Å": 0.968, "next_O_Å": 2.12, "between_those_O_Å": 2.72, "nearest_O's_metals": "Sn at 2.08 Å (6 O), Zn at 2.25 Å (5 O)", "Bader_charge_e": 0.58}], "atoms_within_3.5_Å_of_the_moving_H_xyz": "H 0.00 0.00 0.00; O 0.66 -0.70 -0.13; O -1.56 -0.32 1.40; Zn -2.08 -0.66 -0.34; O 0.58 1.84 1.08; Zn 1.50 0.21 1.75; O -1.57 1.72 -0.61; Sn 1.92 -0.38 -1.76; Zn 0.15 2.40 -1.09; Zn -1.31 1.99 1.40; O 1.77 1.66 -1.94; Zn -0.76 -2.01 2.40; O -1.91 -2.02 -1.66; O 3.27 -0.01 -0.21; Zn 0.85 -3.19 -0.28; O 1.22 -1.68 2.73", "imaginary_wavenumber_cm⁻¹": 101, "over_the_lowest_site_eV": {"r²SCAN": 1.09, "HSE06": 1.1, "DD-PBE0": 1.11, "HISS": 1.16, "HSE06, relaxed": 1.11}, "prefactor_from_r²SCAN's_lowest_site_THz": {"100 °C": 5.9, "200 °C": 7.5, "300 °C": 8.9, "400 °C": 10.0}, "share_of_the_network's_resistance_in_r²SCAN": {"100 °C": "24%", "400 °C": "16%"}}, {"step": "the proton moves to another O", "top": "a saddle", "sites": ["Sn2Zn2", "SnZn3"], "H_moves_Å": 2.48, "film's_change": {"furthest_move": "Zn by 1.19 Å", "move_over_0.5_Å": "1 Zn and 2 O", "bonds_broken": "1 Sn–O and 4 Zn–O", "bonds_made": "2 Zn–O"}, "hydrogen": [{"nearest_O_Å": 1.176, "next_O_Å": 1.26, "between_those_O_Å": 2.32, "nearest_O's_metals": "Zn at 1.96 Å (4 O), Zn at 2.08 Å (4 O), Sn at 2.11 Å (6 O)", "Bader_charge_e": 0.6}], "atoms_within_3.5_Å_of_the_moving_H_xyz": "H 0.00 0.00 0.00; O -0.88 -0.64 0.43; O 0.35 1.14 -0.41; Sn -1.71 1.26 0.06; Zn 1.28 -1.93 -0.51; O 1.37 -1.61 1.63; Zn -0.48 -1.23 2.39; Sn 1.63 1.19 -1.93; O 2.47 -0.63 -1.34; Zn -1.79 -2.37 0.16; O 1.66 1.64 1.94; O -1.70 1.45 2.06; O -2.16 1.00 -1.94; O -0.22 -3.11 -0.71; O 0.55 0.14 -3.27", "imaginary_wavenumber_cm⁻¹": 933, "over_the_lowest_site_eV": {"r²SCAN": 1.22, "HSE06": 1.29, "DD-PBE0": 1.32, "HISS": 1.49, "HSE06, relaxed": 1.3}, "prefactor_from_r²SCAN's_lowest_site_THz": {"100 °C": 150.0, "200 °C": 74.0, "300 °C": 49.0, "400 °C": 38.0}, "share_of_the_network's_resistance_in_r²SCAN": {"100 °C": "14%", "400 °C": "14%"}, "sets_the_barrier_in": ["HISS"]}, {"step": "the proton moves to another O", "top": "a saddle", "sites": ["SnZn2", "SnZn3"], "H_moves_Å": 1.43, "film's_change": {"furthest_move": "Zn by 0.56 Å", "move_over_0.5_Å": "1 Zn", "bonds_broken": "1 Zn–O"}, "hydrogen": [{"nearest_O_Å": 1.203, "next_O_Å": 1.24, "between_those_O_Å": 2.39, "nearest_O's_metals": "Sn at 2.05 Å (6 O), Zn at 2.19 Å (5 O), Zn at 2.19 Å (5 O)", "Bader_charge_e": 0.6}], "atoms_within_3.5_Å_of_the_moving_H_xyz": "H 0.00 0.00 0.00; O 0.88 0.53 0.63; O -1.16 -0.37 -0.24; Zn -1.12 1.35 0.99; Zn 1.37 -1.55 1.12; Zn -1.30 -2.25 0.70; Sn 2.52 1.07 -0.48; O 2.60 -1.02 -0.64; Sn -2.38 0.61 -1.67; O 0.51 -2.97 -0.07; O -0.30 -1.82 2.41; Zn 0.76 -0.20 -3.17; O -0.76 1.43 2.86; O 1.84 1.25 -2.51; O -3.03 1.64 0.09; O -1.55 2.47 -1.87", "imaginary_wavenumber_cm⁻¹": 899, "over_the_lowest_site_eV": {"r²SCAN": 1.11, "HSE06": 1.15, "DD-PBE0": 1.17, "HISS": 1.31, "HSE06, relaxed": 1.15}, "prefactor_from_r²SCAN's_lowest_site_THz": {"100 °C": 71.0, "200 °C": 40.0, "300 °C": 28.0, "400 °C": 22.0}, "share_of_the_network's_resistance_in_r²SCAN": {"100 °C": "5%", "400 °C": "14%"}}, {"step": "the proton moves to another O, with its O–H bond whole at the top", "top": "a saddle", "sites": ["SnZn3", "SnZn3"], "H_moves_Å": 3.2, "film's_change": {"furthest_move": "Zn by 1.16 Å", "move_over_0.5_Å": "6 Zn and 2 O", "bonds_broken": "9 Zn–O", "bonds_made": "6 Zn–O"}, "hydrogen": [{"nearest_O_Å": 0.959, "next_O_Å": 2.12, "between_those_O_Å": 2.63, "nearest_O's_metals": "Zn at 1.99 Å (4 O), Sn at 2.09 Å (6 O)", "Bader_charge_e": 0.54}], "atoms_within_3.5_Å_of_the_moving_H_xyz": "H 0.00 0.00 0.00; O 0.87 -0.36 -0.19; Zn -1.64 1.31 0.04; O 0.09 2.03 0.57; Zn 1.92 1.31 0.06; O -0.98 0.85 -2.10; Sn 0.78 -2.44 0.03; O -2.58 -0.09 1.08; O -0.58 -2.35 -1.52; Zn -0.42 -0.90 -2.81; Zn 0.31 1.81 2.69; O -0.34 0.13 3.31; O 2.24 -2.02 1.43; O -0.46 -2.88 1.64; O 2.25 1.29 2.17", "imaginary_wavenumber_cm⁻¹": 388, "over_the_lowest_site_eV": {"r²SCAN": 1.22, "HSE06": 1.31, "DD-PBE0": 1.32, "HISS": 1.38, "HSE06, relaxed": 1.32}, "prefactor_from_r²SCAN's_lowest_site_THz": {"100 °C": 390.0, "200 °C": 450.0, "300 °C": 510.0, "400 °C": 560.0}, "share_of_the_network's_resistance_in_r²SCAN": {"100 °C": "7%", "400 °C": "1%"}, "sets_the_barrier_in": ["r²SCAN", "HSE06", "DD-PBE0", "HSE06, relaxed"]}], "long-range_barrier_eV": {"r²SCAN": 1.22, "HSE06": 1.31, "DD-PBE0": 1.32, "HISS": 1.49, "HSE06, relaxed": 1.32}, "its_range_across_methods": {"eV": 0.26, "percent_of_their_mean": 20}, "that_barrier_plus_the_lowest_site's_formation_energy_eV": {"r²SCAN": -0.22, "HSE06": -0.02, "DD-PBE0": 0.33, "HISS": 0.46, "HSE06, relaxed": 0.04}, "level_(+1/−1)_between_the_lowest_forms,_with_H⁻_alone_at_−1,_from_the_conduction_edge_eV": {"r²SCAN": 1.19, "HSE06": 1.1, "DD-PBE0": 0.75, "HISS": 0.8, "HSE06, relaxed": 1.04}, "that_level_with_the_lower_of_H⁻_and_a_hydroxyl_beside_two_trapped_electrons_eV": {"r²SCAN": 0.77, "HSE06": 0.51, "DD-PBE0": 0.14, "HISS": 0.04, "HSE06, relaxed": 0.46}, "methods_agree_on_that_one's_sign": true, "diffusivity": {"100 °C": {"log10_of_D_in_cm²/s": {"r²SCAN": -16.8, "HSE06": -17.9, "DD-PBE0": -18.0, "HISS": -19.8, "HSE06, relaxed": -17.7}, "range_in_decades": 3.0, "log10_of_D_at_the_edge": "the same", "proton's_over_deuteron's_in_r²SCAN": 1.5}, "200 °C": {"log10_of_D_in_cm²/s": {"r²SCAN": -13.7, "HSE06": -14.5, "DD-PBE0": -14.6, "HISS": -15.8, "HSE06, relaxed": -14.3}, "range_in_decades": 2.1, "log10_of_D_at_the_edge": {"r²SCAN": -13.7, "HSE06": -14.5, "DD-PBE0": -14.6, "HISS": -15.9, "HSE06, relaxed": -14.3}, "proton's_over_deuteron's_in_r²SCAN": 1.5}, "300 °C": {"log10_of_D_in_cm²/s": {"r²SCAN": -11.7, "HSE06": -12.3, "DD-PBE0": -12.4, "HSE06, relaxed": -12.0}, "range_in_decades": 1.6, "log10_of_D_at_the_edge": "the same", "proton's_over_deuteron's_in_r²SCAN": 1.4}, "400 °C": {"log10_of_D_in_cm²/s": {"r²SCAN": -10.3, "HSE06": -10.8, "DD-PBE0": -10.8, "HISS": -11.6, "HSE06, relaxed": -10.5}, "range_in_decades": 1.3, "log10_of_D_at_the_edge": "the same", "proton's_over_deuteron's_in_r²SCAN": 1.4}}, "Arrhenius_fit_of_D": {"activation_energy_eV": {"r²SCAN": 1.08, "HSE06": 1.18, "DD-PBE0": 1.19, "HISS": 1.37, "HSE06, relaxed": 1.2}, "log10_of_D0_in_cm²/s": {"r²SCAN": -2.2, "HSE06": -1.9, "DD-PBE0": -1.9, "HISS": -1.3, "HSE06, relaxed": -1.5}}, "notes": ["The defect was undone at 58 minima of charge +1, and the film gained under 0.05 eV at each.", "At 540 eV, 1 of the search's low minima became the same structure as another, which is counted once."], "run_times": ["rough r²SCAN relaxations of a search, in our DFT code, 64 runs (155 atoms): 30 to 481 s each on 4 vCPUs (AMD EPYC, Intel Xeon).", "rough r²SCAN searches for saddles, from guesses or nudged elastic bands, with their descents, in our DFT code, 363 runs (156 atoms): 77 to 4,179 s each on 4 vCPUs (AMD EPYC, Intel Xeon).", "rough r²SCAN nudged elastic bands with twice the images, and their saddles and descents, in our DFT code (156 atoms): 298 s on 8 vCPUs (AMD EPYC).", "r²SCAN relaxation and single point, in our DFT code, 5 runs (156 atoms): 185 to 559 s each on 8 vCPUs (AMD EPYC, Intel Xeon).", "single points in HSE06, DD-PBE0, HISS, with the search for lower states, in our DFT code, 22 runs (156 atoms): 35 to 77 s each on one H100.", "HSE06 relaxation and single point, in our DFT code, 5 runs (156 atoms): 22 to 39 s each on one H100.", "the whole cell's rough r²SCAN force constants, by finite differences, in our DFT code, 22 runs (156 atoms): 109 to 173 s each on one H100.", "r²SCAN saddle search and single point, in our DFT code, 17 runs (156 atoms): 156 to 627 s each on 8 vCPUs (AMD EPYC, Intel Xeon).", "HSE06 saddle search and single point, in our DFT code, 17 runs (156 atoms): 27 to 44 s each on one H100.", "the molecule H₂ in each method, in our DFT code (2 atoms): 148 s on 8 vCPUs (AMD EPYC)."]}